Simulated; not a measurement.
{"material": "amorphous Si₈₁Li₁₂B₇ oxide", "nominal_atomic_percent": {"B": 2.51, "Li": 4.31, "O": 64.09, "Si": 29.08}, "how_its_cells_were_made": "The learned potential PET-MAD-S 1.6 cooled 6 melts of about 100 atoms (starting temperature 4300 to 4500 K) at 120 K/ps, with its pressure corrected to DFT's, to 45% of their starting temperature, and then to 300 K in a few ps. VASP, in r²SCAN+rVV10 without spin, then relaxed each glass's atoms and volume at 0 K. Springs kept the hot anions from pairing. So fast a quench leaves more disorder than a real glass has, and the composition may really crystallise or unmix.", "cell": "Number 5 of 6. One cell's values scatter about the glass's.", "atoms_in_the_cell": {"B": 2, "Li": 4, "O": 63, "Si": 29}, "structure": {"method": "A learned potential's quench, last relaxed in r²SCAN+rVV10 by our DFT code.", "cubic_cell_side_angstrom": 11.199, "positions_angstrom": {"B": [[10.61, 1.06, 8.83], [3.97, 0.03, 8.27]], "Li": [[3.67, 5.04, 6.87], [9.38, 6.84, 3.27], [3.66, 7.38, 1.11], [1.99, 2.93, 8.34]], "O": [[1.69, 2.16, 0.4], [7.56, 0.1, 7.16], [3.22, 10.37, 7.52], [5.81, 7.18, 4.53], [10.32, 8.26, 4.72], [7.41, 3.2, 3.78], [6.88, 9.74, 0.73], [9.21, 6.35, 8.93], [9.26, 1.23, 8.88], [9.47, 8.25, 7.17], [6.7, 2.13, 1.5], [2.46, 8.82, 9.85], [10.07, 5.23, 3.29], [7.19, 10.93, 9.68], [1.98, 5.81, 2.51], [7.37, 0.7, 4.62], [5.72, 9.19, 2.96], [0.48, 9.47, 0.18], [0.07, 0.33, 9.77], [0.14, 1.68, 7.82], [7.98, 8.42, 9.91], [6.57, 4.72, 1.83], [3.42, 3.18, 9.86], [1.48, 7.05, 0.23], [4.17, 10.88, 9.59], [1.39, 9.16, 6.02], [4.07, 5.82, 9.11], [4.64, 6.86, 6.91], [1.02, 5.56, 5.01], [5.11, 6.61, 0.6], [6.78, 2.1, 8.56], [7.62, 6.0, 11.0], [3.98, 8.93, 5.45], [6.01, 2.49, 5.99], [5.16, 1.85, 3.58], [0.08, 2.97, 2.41], [4.95, 3.78, 7.93], [0.51, 10.41, 3.92], [5.69, 4.32, 10.57], [10.82, 3.81, 6.35], [6.61, 6.55, 8.62], [11.01, 0.6, 1.2], [1.82, 1.17, 2.87], [11.11, 5.01, 0.87], [7.86, 7.57, 2.71], [9.27, 10.37, 11.12], [4.11, 2.64, 1.25], [7.67, 8.75, 5.07], [4.42, 1.2, 7.72], [4.3, 9.2, 0.5], [0.6, 1.56, 5.23], [2.73, 0.02, 5.07], [4.88, 8.42, 9.14], [8.94, 3.53, 1.53], [9.29, 1.79, 6.06], [1.46, 7.93, 3.72], [9.48, 10.46, 5.69], [0.04, 7.98, 9.24], [2.01, 4.4, 7.22], [3.37, 6.42, 4.72], [2.52, 4.66, 0.4], [4.94, 0.16, 1.6], [0.05, 6.25, 7.28]], "Si": [[0.58, 8.95, 4.6], [4.57, 4.3, 9.45], [3.96, 9.34, 10.1], [5.06, 6.96, 8.48], [7.85, 6.83, 9.66], [1.91, 6.39, 4.0], [7.46, 3.43, 2.16], [6.48, 2.08, 4.49], [2.85, 9.92, 6.03], [5.57, 2.33, 7.52], [0.72, 5.0, 6.5], [5.49, 9.84, 1.5], [1.4, 0.53, 4.28], [6.84, 8.16, 3.71], [10.29, 4.25, 2.12], [7.83, 9.83, 10.67], [2.96, 3.13, 0.25], [1.06, 8.29, 10.45], [5.21, 1.69, 1.96], [10.8, 10.8, 11.17], [8.42, 0.45, 5.83], [10.81, 2.22, 6.33], [4.49, 7.4, 5.37], [6.2, 5.51, 0.46], [1.38, 5.62, 1.01], [7.73, 0.79, 8.61], [9.14, 8.87, 5.69], [10.31, 7.22, 8.13], [0.82, 1.74, 1.72]]}}, "density": {"method": "The volume that VASP's r²SCAN+rVV10 gave after the learned potential's quench.", "known_error": "It was 4% from the measured density (root mean square) in 45 oxide glasses and dense films.", "g_per_cm3": 2.21}, "thermal_conductivity": {"method": "Calculated by the harmonic theory of Allen and Feldman, in r²SCAN+rVV10 without spin, by our plane-wave PAW DFT code. That relaxed the cell's atoms again at its volume, to 0.003 eV/Å, and found its force constants by perturbation theory, at 500 eV and Γ. They were interpolated to 4×4×4 wavevectors, with the long-ranged forces of the Born charges. A mode's diffusivity sums its couplings to the others by the heat flux, and we gave that sum's delta function a Gaussian's standard deviation of 1.5 meV, which is four spacings of the lower half of the modes. The modes have Bose–Einstein statistics, and the structure is frozen at every temperature. Anharmonicity, the long free paths of sound waves, any electrons' heat and a film's interfaces are left out.", "known_error": "It usually reads low, and it failed its check on films. For about 55 bulk oxide glasses at room temperature, it gave a median 0.8 of the measured value, and 0.65 to 1.1 for eight in ten. About a quarter of those were measured as diffusivities, which we multiplied by our own heat capacities. For 19 oxide and nitride films the median was 0.8 too, but that range was 0.5 to 1.6, and it predicted the changes between one laboratory's films no better than assuming none. In–Zn and In–Ga–Zn oxides read 0.45 to 0.75, and no oxide of Hf or Zr could be checked. Other temperatures are nearly unchecked, and the cold values can be much lower still, as Si₃N₄'s was at 100 K.", "at_300_k_w_per_m_k": 0.964, "along_x_y_and_z_at_300_k_w_per_m_k": [0.926, 0.997, 0.969], "by_temperature_w_per_m_k": {"100 K": 0.482, "150 K": 0.67, "200 K": 0.8, "250 K": 0.894, "300 K": 0.964, "400 K": 1.06, "500 K": 1.12, "600 K": 1.16}}, "dielectric_response": {"method": "Perturbation theory in r²SCAN+rVV10 by our DFT code, on a shifted 2×2×2 mesh, with the ions' part from the harmonic modes at Γ. One soft mode can dominate that part in a cell.", "known_error": "These weren't themselves checked against measurements. In 356 oxide cells both constants were a median 2% above those of a method in VASP, whose static constant erred by about 25% against measured oxides. That one was 1.6 to 1.8 times too high for five of nine films with much La or Zr, and only 0.4 to 0.6 of the four highest measured constants, those of Nb₂O₅, SrTa₂O₆, LaLuO₃ and a bismuth borate.", "electronic_dielectric_constant": 2.18, "static_dielectric_constant": 4.56, "mean_born_charges_e": {"B": 2.23, "Li": 1.05, "O": -1.61, "Si": 3.21}}, "run_times": ["r²SCAN+rVV10 relaxation, perturbation theory with a field and Allen–Feldman sums in our DFT code (98 atoms): 404 s on 16 vCPUs (AMD EPYC)."]}